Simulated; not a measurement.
{"formula": "CaNb6Sn6", "space_group": "P6/mmm", "property": "relaxed structure and formation energy", "method": {"name": "r²SCAN", "program": "dft", "known_error": "On alloys and other crystals with few anions or none in our tests, it missed measured formation enthalpies by 0.05 eV per atom and volumes by 1.5% on average. Its competing phases and elements may have used any of our builds. Put on one zero, their energies agreed within 0.13 meV per atom in nine of ten, but about one magnetic run in fifty ended in another state."}, "notes": ["A learned potential took the relaxation's first steps, and DFT finished it. No distortion of lower symmetry was looked for, except any that an order of spins or orbitals brings, so the crystal may be unstable against one.", "The values with spin–orbit coupling rest on a further run, with no atom moved. All the others leave it out.", "The hull is built from a list of measured and predicted phases of these elements, in the same method. Most of those were relaxed by a learned potential and then loosely by DFT, which in a few left the potential's cell as it was.", "In our tests the cohesive energies of 22 transition metals missed by 0.4 eV per atom on average, and a compound carries its elements' errors in proportion.", "The states at the Fermi level are averaged over about 0.1 eV.", "A label such as Sn1 counts that element's sites, in the structure's order.", "Our list of phases has no other structure of this formula, so none was compared.", "r²SCAN puts grey tin, the reference for Sn, about 0.1 eV per atom too far below white tin, the metal (against the real difference in Mehl et al., arXiv:2010.07168). So a metal's formation energy can be about 0.1 eV too high for each Sn atom, as our fit to measured intermetallics also finds, with a wide scatter. That changes its energy above the hull only where elemental Sn is a competing phase."], "values": {"formation_energy_eV_per_atom": -0.283, "energy_above_hull_meV_per_atom": 0, "cohesive_energy_eV_per_atom": 4.92, "band_gap_eV": 0.0, "states_at_fermi_level_per_eV_per_atom": 0.38, "unenhanced_sommerfeld_coefficient_mJ_per_K2_per_mol_of_atoms": 0.89, "density_g_per_cm3": 7.71, "volume_Å3_per_atom": 21.7, "magnetic_order": "none", "formation_energy_with_spin_orbit_eV_per_atom": -0.284, "band_gap_with_spin_orbit_eV": 0.0, "states_at_fermi_level_with_spin_orbit_per_eV_per_atom": 0.38, "dimensions_of_bonding": 3, "is_polar": false, "nearest_neighbours_Å": {"Nb–Nb": 2.89, "Nb–Sn": 2.94, "Ca–Sn": 2.99}, "neighbours": {"Ca": "8 Sn (2 at 2.99 and 6 at 3.34 Å)", "Nb": "4 Nb at 2.89 Å and 6 Sn (2 at 2.94, 2 at 2.95 and 2 at 2.96 Å)", "Sn1": "6 Nb at 2.96 Å, 3 Ca at 3.34 Å and 3 Sn at 3.34 Å", "Sn2": "6 Nb at 2.94 Å and 3 Sn at 3.34 Å", "Sn3": "6 Nb at 2.95 Å and 1 Ca at 2.99 Å"}, "shortest_distances_of_other_pairs_Å": {"Ca–Nb": 3.78}, "lowest_mixture_of_other_formulas": [{"formula": "Nb6Sn5", "space_group": "Immm", "share_of_atoms": 0.564, "formation_energy_eV_per_atom": -0.183, "structure_is_from": "the Materials Project"}, {"formula": "CaSn2", "space_group": "R-3m", "share_of_atoms": 0.231, "formation_energy_eV_per_atom": -0.548, "structure_is_by_analogy": true}, {"formula": "Nb3Sn", "space_group": "Pm-3n", "share_of_atoms": 0.205, "formation_energy_eV_per_atom": -0.226, "structure_is_from": "the Materials Project"}], "energy_above_that_mixture_meV_per_atom": -7}, "structure": {"cell": {"a": 5.789, "c": 9.721}, "sites": [["Ca", "1a", 0, 0, 0], ["Nb", "6i", 0.5, 0, 0.2509], ["Sn", "2c", "1/3", "2/3", 0], ["Sn", "2d", "1/3", "2/3", 0.5], ["Sn", "2e", 0, 0, 0.308]], "relaxed_in": "r²SCAN", "before_relaxation": {"source": "a calculated one, made by putting other elements into a structure from the Materials Project or the Crystallography Open Database and relaxing it with the learned potential PET-OMat", "space_group": "P6/mmm", "cell": {"a": 5.839, "c": 9.673}, "sites": [["Ca", "1a", 0, 0, 0], ["Nb", "6i", 0.5, 0, 0.2504], ["Sn", "2c", "1/3", "2/3", 0], ["Sn", "2d", "1/3", "2/3", 0.5], ["Sn", "2e", 0, 0, 0.3221]]}}, "notes_on_the_results": {"notes": ["The formation energy is relative to fcc Ca, bcc Nb and grey Sn.", "The relaxed crystal is itself among the listed phases, one built by analogy with a form of TbNb₆Sn₆.", "No lower state came from starting with parallel spins."]}, "run_times": {"relaxation_and_ground_state": ["The learned potential PET-MAD, first guess at the structure, which DFT may not use (13 atoms): 13 s on 4 vCPUs (AMD EPYC).", "r²SCAN single point, 5 runs (13 atoms): from 9 s (144 k-points, light settings) to 18 s (405 k-points) on 4 vCPUs (AMD EPYC), summing to 76 s.", "r²SCAN relaxation (13 atoms, 196 k-points, 5 steps): 8 s on 16 vCPUs (AMD EPYC).", "r²SCAN single point with band energies (13 atoms, 196 k-points, bands at 90 k-points): 13 s on 16 vCPUs (AMD EPYC).", "r²SCAN single point with density of states (13 atoms, 75 k-points, 600-point k-mesh for the density of states): 20 s on 4 vCPUs (AMD EPYC).", "r²SCAN+SOC single point with density of states (13 atoms, 75 k-points, 600-point k-mesh for the density of states): 21 s on 16 vCPUs (AMD EPYC).", "Together these used 18 vCPU-minutes."]}}